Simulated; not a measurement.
{"formula": "Cs2AgVS4", "space_group": "Fddd", "property": "relaxed structure and ground state", "method": {"name": "vdW-DF2", "program": "VASP 6.6.1", "in_general": "The crystal is relaxed with density functional theory in VASP, a plane-wave PAW code, using vdW-DF2, a nonlocal van der Waals functional, with spin. DFT starts from a learned potential's guess (PET-MAD or PET-OMat) where that lies near the starting structure, and from the starting structure too where the guess goes far. A few collinear magnetic orders are tried wherever a moment survives, and the relaxation keeps the starting symmetry unless such an order lowers it. All this is at 0 K, for perfectly ordered crystals, without zero-point energy, spin–orbit coupling or a Hubbard U. VASP gives the energies, forces and stresses, and our own optimiser moves the atoms and the cell, with the stress corrected for the finite cutoff."}, "structure": {"origin_choice": 2, "cell": {"a": 6.083, "b": 14.328, "c": 24.752}, "sites": [["Cs", "16g", 0.125, 0.125, 0.4453], ["Ag", "8a", 0.125, 0.125, 0.125], ["V", "8b", 0.125, 0.125, 0.625], ["S", "32h", 0.073, 0.2825, 0.9278]], "relaxed_in": "vdW-DF2", "starting_structure": "a measured one from the Crystallography Open Database", "before_relaxation": {"space_group": "Fddd", "origin_choice": 2, "cell": {"a": 5.846, "b": 13.943, "c": 24.241}, "sites": [["Cs", "16g", 0.125, 0.125, 0.446], ["Ag", "8a", 0.125, 0.125, 0.125], ["V", "8b", 0.125, 0.125, 0.625], ["S", "32h", 0.0788, 0.2821, 0.9278]]}}, "values": {"volume_Å3_per_atom": 33.71, "density_g_per_cm3": 3.4, "formation_energy_eV_per_atom": -1.163, "band_gap_eV": 1.29, "least_direct_gap_eV": 1.49, "magnetic_order": "none"}, "measured": ["Measured at an unlisted temperature: a = 5.846 Å, b = 13.943 Å and c = 24.241 Å (Tillinski et al., Zeitschrift für anorganische und allgemeine Chemie, 1998; COD 1509287). The relaxed volume is 9.2% larger. In the measured cell, the relaxed fractional coordinates put every atom within 0.04 Å of its measured place."], "notes_on_the_results": {"notes": ["Relaxed Cs₂AgVS₄: space group Fddd, 16 atoms in the primitive cell, 33.71 Å³ per atom, 3.40 g/cm³", "Neighbours: Cs has 8 S at 3.56 to 4.07 Å. Ag has 4 S at 2.62 Å and 2 V at 3.04 Å [AgS₄ tetrahedron, angles 91 to 120°]. V has 4 S at 2.22 Å and 2 Ag at 3.04 Å [VS₄ tetrahedron, angles 107 to 114°]. S has 1 V at 2.22 Å, 1 Ag at 2.62 Å (V–S–Ag 77°) and 4 Cs at 3.56 to 4.07 Å.", "Formation energy: −1.163 eV per atom, from bcc Cs (space group Im-3m), fcc Ag (space group Fm-3m), bcc V (space group Im-3m) and orthorhombic S₈ (space group Fddd).", "Magnetism: no moments survive from a start with parallel spins.", "Band gap (vdW-DF2): 1.29 eV, indirect, from a point near k = (0.51, 0, 0.05) to Γ. The least direct gap is 1.49 eV, at a point near k = (0.49, 0, 0.05). Here k is in the reciprocal axes of the conventional cell."]}, "run_times": {"this_calculation": ["VASP, vdW-DF2 single point, 2 runs (16 atoms): 57 s (12 k-points, spin-polarised, light settings) and 3.4 min (48 k-points) on 32 vCPUs.", "The learned potential PET-OMat, finite-difference Hessian to precondition DFT's relaxation (16 atoms): 12 s on 4 vCPUs (AMD EPYC).", "VASP, vdW-DF2 relaxation (16 atoms, 12 k-points, 4 steps): 5.8 min on 32 vCPUs (Intel Xeon).", "VASP, vdW-DF2 single point with band energies (16 atoms, 20 k-points, bands at 130 k-points): 14 min on 32 vCPUs (Intel Xeon).", "Together these used 13 vCPU-hours."]}}